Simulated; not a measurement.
{"formula": "C32H26N2O2S4", "space_group": "P-1", "property": "Bader charges", "method": {"name": "r²SCAN+rVV10, with Bader's analysis of the density", "program": "our DFT code", "known_error": "In our tests on over 100 crystals, our DFT code's and VASP's mean charges of an element differed by 0.01 e in the median, and by about 0.3 e at most, in perchlorates, where our DFT code's match a calculation with all the electrons."}, "notes": ["Sites are numbered by element in the order of the structure's list, and are given only where an element's atoms differ by 0.05 e or more.", "A Bader charge is not an oxidation state: in a salt it's usually smaller, and in an alloy it also counts how the atoms share the space.", "Our own script averages the atoms' charges, and gives any maximum of the density on a bond between two like atoms of a non-metal or metalloid to those atoms."], "caution": "The crystal's structure or ground state is in some doubt; see the notes after the results.", "structure": {"cell": {"a": 7.295, "b": 7.836, "c": 11.715, "alpha": 88.25, "beta": 82.59, "gamma": 83.8}, "sites": [["C", "2i", 0.0107, 0.0299, 0.0522], ["C", "2i", 0.0116, 0.4264, 0.8891], ["C", "2i", 0.0233, 0.3529, 0.7779], ["C", "2i", 0.0931, 0.1045, 0.2433], ["C", "2i", 0.1302, 0.621, 0.285], ["C", "2i", 0.138, 0.8633, 0.8789], ["C", "2i", 0.1564, 0.4752, 0.0651], ["C", "2i", 0.1678, 0.399, 0.9516], ["C", "2i", 0.1877, 0.2539, 0.7324], ["C", "2i", 0.2061, 0.7239, 0.6889], ["C", "2i", 0.2905, 0.5266, 0.239], ["C", "2i", 0.304, 0.4544, 0.1301], ["C", "2i", 0.3185, 0.84, 0.6078], ["C", "2i", 0.3263, 0.299, 0.9032], ["C", "2i", 0.3363, 0.2271, 0.7945], ["C", "2i", 0.4456, 0.7404, 0.5143], ["H", "2i", 0.1208, 0.6514, 0.6425], ["H", "2i", 0.1182, 0.6791, 0.3689], ["H", "2i", 0.1936, 0.2003, 0.6477], ["H", "2i", 0.221, 0.9325, 0.5685], ["H", "2i", 0.295, 0.6345, 0.7365], ["H", "2i", 0.3675, 0.6639, 0.4652], ["H", "2i", 0.4093, 0.5081, 0.2864], ["H", "2i", 0.4005, 0.9112, 0.6578], ["H", "2i", 0.4334, 0.3807, 0.0978], ["H", "2i", 0.446, 0.2749, 0.9494], ["H", "2i", 0.4629, 0.1506, 0.7595], ["H", "2i", 0.4474, 0.346, 0.4502], ["H", "2i", 0.5152, 0.8286, 0.454], ["O", "2i", 0.2901, 0.8154, 0.9078], ["N", "2i", 0.0802, 0.824, 0.7752], ["S", "2i", 0.1905, 0.1143, 0.3611], ["S", "2i", 0.2056, 0.9919, 0.1224]], "relaxed_in": "r²SCAN+rVV10", "starting_structure": "a measured one from the Crystallography Open Database"}, "values": {"mean_charges_e": {"C": 0.08, "H": 0.04, "O": -1.19, "N": -1.29, "S": 0.3}, "charges_of_unlike_sites_e": {"C1": -0.17, "C2": -0.03, "C3": -0.01, "C4": -0.03, "C5": -0.04, "C6": 1.5, "C7": -0.02, "C8": -0.02, "C9": -0.06, "C10": 0.33, "C11": -0.02, "C12": -0.03, "C13": 0.03, "C14": -0.03, "C15": -0.04, "C16": -0.01, "H1": 0.07, "H2": 0.05, "H3": 0.05, "H4": 0.01, "H5": 0.06, "H6": 0.0, "H7": 0.04, "H8": 0.02, "H9": 0.08, "H10": 0.07, "H11": 0.06, "H12": 0.01, "H13": 0.01, "S1": 0.21, "S2": 0.39}, "mean_basin_volumes_Å3": {"C": 9.6, "H": 6.5, "O": 18.3, "N": 10.5, "S": 28.2}}, "ground_state": {"method": "r²SCAN+rVV10", "program": "our DFT code", "energy_above_hull_meV_per_atom": 157, "magnetic_order": "none"}, "notes_on_the_results": {"notes": ["The basins leave out 2% of the cell, where the density is under 0.001 electrons per bohr³.", "The remaining notes are on the crystal's structure and ground state.", "Its volume ends 7% smaller than in the measured structure from which it began. The calculation leaves out thermal and zero-point expansion.", "In our tests on crystals of molecules, so narrow a gap in r²SCAN+rVV10 was typically 25 to 40% narrower than HSE06's, which may itself be too narrow."]}, "run_times": {"this_property": ["Our DFT code, r²SCAN+rVV10 single point with Bader charges (66 atoms, 72 k-points): 31 s on 16 vCPUs (AMD EPYC)."]}}